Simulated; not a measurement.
{"formula": "SrSb2O4", "space_group": "C2/m", "property": "band gap under pressure", "method": {"name": "r²SCAN+rVV10, from cells of slightly less and more volume with the shape and atoms relaxed, at 0 K", "program": "dft", "known_error": "In our tests of r²SCAN on nine mostly stiff crystals without moments, the gap's dE/d ln V was on average 1.0 eV from the measured one and its dE/dP 7 meV per GPa, though a soft crystal's error per GPa can be many times that."}, "notes": ["Its molecules, chains or layers are only weakly bound to one another, so the modulus, and any slope per GPa, is rough.", "The slopes leave out spin–orbit coupling, which can change them.", "The remaining notes are on the crystal's structure and ground state.", "The gap in r²SCAN+rVV10 is typically 20 to 30% too narrow, by our tests."], "caution": "Some of these results are doubtful; see the notes after them.", "values": {"gap_slope_with_pressure_meV_per_GPa": null, "gap_slope_with_log_volume_eV": null, "least_direct_gap_slope_with_log_volume_eV": -0.09, "hydrostatic_bulk_modulus_GPa": 18.8}, "structure": {"cell": {"a": 19.33, "b": 4.161, "c": 6.302, "beta": 97.08}, "sites": [["Sr", "4i", 0.2437, 0, 0.2526], ["Sb", "4i", 0.0947, 0, 0.8582], ["Sb", "4i", 0.413, 0, 0.7183], ["O", "4i", 0.0986, 0, 0.1835], ["O", "4i", 0.1937, 0, 0.8608], ["O", "4i", 0.3163, 0, 0.605], ["O", "4i", 0.4044, 0, 0.0376]], "relaxed_in": "r²SCAN+rVV10", "starting_structure": "a guess, made by putting other elements into another crystal's structure, and relaxing or resizing it with learned potentials"}, "ground_state": {"method": "r²SCAN+rVV10", "program": "dft", "energy_above_hull_meV_per_atom": 6, "band_gap_eV": 3.29, "band_gap_with_spin_orbit_eV": 3.27, "magnetic_order": "none"}, "notes_on_the_results": {"notes": ["With 2% less and more volume (steps of 0.02 in ln V), and the shape and atoms relaxed, the pressure changes by +0.38 and −0.37 GPa, which is a bulk modulus of 18.8 GPa. Each 1% of volume changes a by 0.37%, b by 0.01% and c by 0.66%, and the angles too.", "The r²SCAN+rVV10 gap changes by −16 meV when squeezed and by +27 meV when stretched. Those make no single slope. The squeezed side alone gives a dE/d ln V of 0.81 eV and the stretched side 1.34, and neither counts as a result.", "The least direct gap changes by +1 meV when squeezed and by −3 meV when stretched, so its dE/d ln V is −0.09 eV and its dE/dP is 4.9 meV per GPa. The two sides differ, so that slope is rough.", "A slope of under 1 eV in the volume is within the method's error, so even its sign is unsure.", "The remaining notes are on the crystal's structure and ground state.", "Learned potentials relaxed some other structures of this formula and put them higher, and DFT didn't calculate them, so one may still be lower."]}, "run_times": {"this_property": ["r²SCAN+rVV10 relaxation in a fixed cell, 9 runs (14 atoms, 162 k-points): from 11 s (1 step) to 32 s (6 steps) on 16 vCPUs (AMD EPYC), summing to 2.9 min.", "r²SCAN+rVV10 single point with band energies, 3 runs (14 atoms, 36 k-points, bands at 47 k-points): 5 to 8 s each on 16 vCPUs (AMD EPYC), summing to 21 s.", "Together these used 53 vCPU-minutes."]}}